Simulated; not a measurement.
{"formula": "Nb2PtSe4S2", "space_group": "C2/m", "property": "plasma frequency and Fermi velocity", "method": {"name": "r²SCAN+rVV10", "program": "The DFT code and BoltzTraP2 26.3.1", "known_error": "In our tests on 28 metals, its plasma frequencies missed the measured ones by 13% in the median and were mostly too high, most of all in the magnets Fe and FeSn, at 1.7 and 2.6 times the measured."}, "notes": ["BoltzTraP2 interpolated the bands from 826 irreducible k-points. The sums over the Fermi surface are at 300 K, without spin–orbit coupling. The plasma frequency is Drude's, unscreened. All electrons are taken to have one mean free path λ, which isn't calculated. Correlations that make electrons heavier are left out."], "caution": "Some of these results are doubtful; see the notes after them.", "structure": {"cell": {"a": 12.566, "b": 3.359, "c": 10.301, "beta": 117.26}, "sites": [["Pt", "2a", 0, 0, 0], ["Nb", "4i", 0.3169, 0, 0.7035], ["Se", "4i", 0.0069, 0, 0.2419], ["Se", "4i", 0.2191, 0, 0.1268], ["S", "4i", 0.3311, 0, 0.4587]], "relaxed_in": "r²SCAN+rVV10", "starting_structure": "a calculated one from the Open Quantum Materials Database"}, "values": {"plasma_frequency_eV": 2.16, "rms_fermi_velocity_1e5_m_per_s": 4.84, "resistivity_times_mean_free_path_1e-16_ohm_m2": 55.3, "lowest_plasma_frequency_eV": 0.36, "highest_plasma_frequency_eV": 3.59, "resistivity_times_mean_free_path_along_best_axis_1e-16_ohm_m2": 21.0, "resistivity_times_mean_free_path_along_worst_axis_1e-16_ohm_m2": 970}, "ground_state": {"method": "r²SCAN+rVV10", "program": "dft", "energy_above_hull_meV_per_atom": 30, "magnetic_order": "none"}, "notes_on_the_results": {"notes": ["The plasma frequency is 3.59 eV along b, 0.97 at 10° from the normal to the ab plane and 0.36 at 10° from a, with a root mean square of 2.16. On their own k-mesh, these sums have 0.16 states per eV and atom at the Fermi level.", "The resistivity times λ is 21.0 × 10⁻¹⁶ Ω m² along b, 177 at 10° from the normal to the ab plane and 970 at 10° from a, with a harmonic mean of 55.3.", "Its free electrons move almost only along one direction. Such a metal often opens a gap by a Peierls distortion, which needs a larger cell or less symmetry than the relaxation allows."]}, "run_times": {"this_property": ["r²SCAN+rVV10 single point with band energies, 5 runs (9 atoms, 240 k-points): from 11 s (bands at 320 k-points) to 20 s (bands at 826 k-points) on 16 vCPUs, summing to 75 s.", "BoltzTraP2, band interpolation and Boltzmann transport, 3 runs (9 atoms, 4 bands): from 2 s (111 irreducible k-points) to 5 s (826 irreducible k-points) on 4 vCPUs (AMD EPYC), summing to 10 s.", "Together these used 21 vCPU-minutes."]}}